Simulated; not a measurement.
{"film": "amorphous In–Ga oxide (In:Ga = 1:2)", "defect": "one H in an oxygen vacancy", "method": "Plane-wave PAW DFT in VASP 6.6.1, with the potentials In_d, Ga_d_GW, Zn, O and H, at 450 eV, in a periodic amorphous cell of about 72 metal atoms, made self-consistent at the one k-point (¼, ¼, ¼). Each run begins with a rough one in PBEsol, which in a charged cell gives a BRMIX warning, as it starts from neutral atoms. Every run is a single point at a structure that r²SCAN relaxed in our DFT code, in a cell that a learned potential had quenched. A defect's structure is a minimum from a search about one site. It needn't be the lowest there, nor its charge the stable one. The cell has one defect for about 100 O, and a uniform background cancels any charge. Its O are matched to the perfect film's by the least movement, which also names any vacant site, and a distance from the defect is from the nearest of that site and its H. r²SCAN and LAK are meta-GGAs, and HSE06 is a screened hybrid. A shift is a core electron's binding energy, as XPS sees it, less its element's mean in the perfect cell. An initial-state shift has no hole, and is that of the depth of r²SCAN's 1s level, for the metals too. A shift with the hole comes from the cost in total energy of taking an electron from one atom's O 1s, In 3d, Ga 2p or Zn 2p shell and out of the cell, while the valence electrons relax, without spin, and the atoms and the other core electrons are held. That cost less the 1s level's depth is set against its mean over eight O, or two atoms of that metal, drawn at random from the perfect cell, and the difference is added to the initial-state shift. A defect's cell is aligned with the perfect one on the levels of the half of the atoms that lie furthest from the defect. The atoms described are any hydroxyl's O, the nearest metal to any H on metal and, where electrons are trapped, the nearby metal or pair of metals whose spheres gain most s electrons in r²SCAN. Beside an H, those must also match the metals that hold the electrons in our DFT code. If that leaves no O or no metal, the most changed one is added, which is that within 4 Å whose 1s level the defect moves most, up or down. In, Ga and Zn count as bonded to O within 2.65, 2.35 and 2.5 Å, and to H within 2.45, 2.2 and 2.25, and H to O within 1.3.", "film's_making": "The film is modelled by 8 cubic, periodic and stoichiometric cells of 180 atoms, with no surface and no hydrogen of their own. A learned potential cooled each from a melt, at 10 K/ps from 1,900 to 700 K, at no pressure. r²SCAN relaxed the cells to zero pressure, though a cube keeps a shear stress of about 1 GPa, and aged them: it put a vacancy (neutral, and +2) or a proton at each O, or a hydride beside each metal atom, relaxed, undid that and relaxed again, and kept any form that was over 0.04 eV lower with no O–O or metal–metal bond. A wider search can still find lower ones. A sputtered or ALD film isn't made so, and its structure may differ.", "known_errors": "An initial-state shift can have the wrong sign beside a defect: in our first 450 or so defects, r²SCAN's hole added 0.4 to 1.0 eV at a hydroxyl, and took 0.3 to 1.0 eV from a metal with trapped electrons, 0.2 ± 0.1 from a hydride's metal and 0.1 ± 0.2 from an O beside a vacancy. Beside a charged defect that was alone, with no free carriers, the shifts would be roughly 0.2 eV higher for each positive charge and lower for each negative one, which can be 100% of them, and that isn't added. The few drawn atoms leave the zero of the shifts with a hole unsure by about 0.04 eV, or 8% of a shift of 0.5 eV. In five defects' cells, a cutoff of 600 eV or four k-points moved r²SCAN's shifts by at most 0.01 eV, or 2% of their mean size. Between gases, such shifts were within about 5% of those of PySCF with all electrons, though each metal had only two or three gases. No larger cell was tried, and no second code has repeated a film.", "lab_check": "Against hydroxyls' measured O 1s shifts in eight crystalline hydroxides and oxyhydroxides, r²SCAN's were 14% (0.16 eV) off on average, mostly too small, which passes our bar of 25%. LAK's and HSE06's were 12% off. In amorphous InGaZnO₄, ZnGa₂O₄ and ZnAl₂O₄, seven separations of O 1s from a metal's line, less the same in that metal's own oxide, were 92% (0.23 eV) off in r²SCAN, which misses that bar, though the sources themselves scatter by 0.1 to 0.3 eV. The shifts of metal–metal bonds in GaSe and InSe had the right sign and were 33% too small, but are too few for a test. No shift at a vacancy or a hydride was checked.", "series": "XPS shifts: single H atoms in oxygen vacancies in amorphous In–Ga oxide (In:Ga = 1:2)", "cell": {"name": "cell 5, site 87", "atoms_with_no_defect": "In24 Ga48 O108", "side_Å": 13.04, "film's_density_g/cm³": 5.82}, "charge": "+1", "hydrogen_is": "H on metal", "metals_about_the_vacant_site_in_the_perfect_film": "In2Ga2", "atoms_within_4_Å_of_the_defect_or_described_below,_by_their_numbers_in_this_cell,_xyz_in_Å": "the vacant site: 0.42 0.25 -0.36; H 179: 0.00 0.00 0.00; Ga 69: -0.97 1.19 0.56; In 12: 0.00 -1.10 -1.94; In 13: 1.98 -0.82 0.87; O 97: 0.79 0.66 -2.72; O 93: 1.89 -1.57 -1.06; Ga 34: 2.26 1.30 -1.67; O 101: 2.89 0.93 0.00; O 132: 0.15 2.11 1.70; O 178: -2.73 0.60 0.44; O 164: -1.98 -1.45 -1.51; O 177: -1.45 2.52 -0.60; O 153: 0.65 -2.43 1.60; O 79: -1.37 -0.04 2.76; O 112: 1.44 -0.10 2.83; Ga 60: -3.02 -1.15 -0.01; O 144: 1.77 3.04 -1.97; Ga 28: 0.11 1.14 3.30; In 0: -1.13 -2.13 2.64; Ga 55: -3.28 2.00 -0.87; O 176: 3.40 0.57 -2.94; O 175: 0.60 -2.67 -3.06; O 72: -2.95 -2.24 1.48", "about_this_form": ["This form is a minimum in r²SCAN, but not in HSE06. Relaxing it in HSE06 in our DFT code led to another structure, with a move of 0.5 Å and a formation energy about 0.1 eV lower. All values here, HSE06's included, are at r²SCAN's structure."], "atoms": [{"line": "O 1s of atom 101", "is": "the most changed O within 4 Å", "neighbours_(and_how_many_O_each_metal_has)": "Ga at 1.82 Å (4 O), Ga at 1.87 Å (4 O), In at 2.15 Å (5 O)", "from_the_defect_Å": 2.58, "in_the_perfect_film": "Ga at 1.83 Å (4 O), Ga at 1.87 Å (5 O), In at 2.16 Å (6 O)", "moved_from_there_Å": 0.21, "initial-state_shift_in_r²SCAN_eV": 0.8, "of_which_the_change_from_the_perfect_film_eV": 0.62, "shift_with_the_hole_eV": {"r²SCAN": 0.98, "LAK": 0.99, "HSE06": 0.99}}, {"line": "Ga 2p of atom 69", "is": "the nearest metal to an H on metal", "neighbours": "O at 1.83, 1.84 and 1.86 Å; H at 1.63 Å; nearest metal Ga at 2.84 Å", "from_the_defect_Å": 1.63, "in_the_perfect_film": "O at 1.83, 1.85, 1.85 and 1.87 Å; nearest metal Ga at 2.74 Å", "moved_from_there_Å": 0.18, "initial-state_shift_in_r²SCAN_eV": 0.43, "of_which_the_change_from_the_perfect_film_eV": 0.17, "shift_with_the_hole_eV": {"r²SCAN": 0.27, "LAK": 0.28, "HSE06": 0.28}}], "other_atoms_within_4_Å": {"columns": "the atom (and its neighbours), its distance from the defect in Å, its initial-state shift in r²SCAN, and the change in that from the perfect film, in eV", "rows": ["In 12 (4 O and 1 H, was 5 O) 2.12 0.29 0.02", "In 13 (5 O and 1 H, was 6 O) 2.25 0.12 0.39", "O 97 (InGa2) 2.43 0.44 0.47", "O 93 (In2Ga, was In3Ga) 2.45 -0.12 0.20", "Ga 34 (4 O, was 5 O) 2.49 0.42 0.24", "O 132 (Ga3) 2.71 0.36 0.05", "O 178 (Ga3) 2.83 0.18 -0.04", "O 164 (In2Ga) 2.88 0.47 0.12", "O 177 (Ga3) 2.95 -0.35 -0.25", "O 153 (In4) 2.98 -0.05 0.02", "O 79 (InGa2) 3.08 0.36 0.13", "O 112 (In3Ga) 3.18 0.01 0.19", "Ga 60 (4 O) 3.23 0.38 -0.02", "O 144 (Ga3) 3.49 0.20 0.19", "Ga 28 (5 O) 3.50 0.01 0.06", "In 0 (5 O) 3.58 0.48 0.04", "Ga 55 (5 O, was 4 O) 3.94 0.11 -0.07", "O 176 (InGa2) 3.96 0.05 0.43", "O 175 (In2Ga) 3.98 -0.48 -0.15", "O 72 (InGa2) 3.99 0.82 0.01"]}, "initial-state_shifts_in_r²SCAN_of_the_cell's_107_O": {"mean_change_from_the_perfect_film_of_the_14_within_4_Å_eV": 0.14, "greatest_eV": {"here": 0.88, "at_the_same_sites_in_the_perfect_film": 0.81}, "number_over_+0.8_eV": {"here": 3, "at_the_same_sites_in_the_perfect_film": 2}}, "rough_addition_to_the_shifts_beside_the_defect_if_it_were_alone,_with_no_background_or_free_carriers,_as_a_point_charge_in_the_film's_calculated_static_permittivity_eV": 0.2, "mean_seconds_for_one_hole_on_16_vCPUs,_with_the_last_two_starting_from_r²SCAN's_orbitals": {"the start in PBEsol": 267, "r²SCAN": 420, "LAK": 500, "HSE06": 2764}, "run_times": ["r²SCAN ground state, with core levels and field gradients, in VASP, 2 runs (180 atoms): 662 to 741 s each on 16 vCPUs (AMD EPYC, Intel Xeon).", "single points with a core hole in r²SCAN, then LAK, then HSE06, in VASP, 2 runs (180 atoms): 3,913 to 3,989 s each on 16 vCPUs (AMD EPYC, Intel Xeon).", "LAK ground state, with core levels and field gradients, in VASP (180 atoms): 913 s on 16 vCPUs (Intel Xeon).", "HSE06 ground state, with core levels and field gradients, in VASP (180 atoms): 2,959 s on 16 vCPUs (Intel Xeon)."]}